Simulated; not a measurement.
{"formula": "CuTiF6", "space_group": "I4/mmm", "property": "magnetic ground state among collinear orders", "method": {"name": "r²SCAN", "program": "dft", "known_error": "On insulators without a U in our tests, it told rightly whether a magnet has a net moment or is an antiferromagnet in 124 of 135, missed measured ordered moments by 0.4 μB on average, and gave an order to 9 of 22 that really have none. Its competing phases and elements may have used one too. Put on one zero, their energies agreed within 0.13 meV per atom in nine of ten, but about one magnetic run in fifty ended in another state."}, "notes": ["The moments are spins alone, and a site's is that within a sphere whose radius is about 0.4 of its atom's shortest bond.", "A label such as F2 counts that element's sites, in the structure's order."], "caution": "Some of these results are doubtful; see the notes after them.", "values": {"magnetic_order": "ferromagnetic", "kind_of_order_is_decided_in_this_method": false, "net_moment_μB_per_formula_unit": 1.0, "magnetisation_T": 0.1, "site_moments_μB": {"Cu": 0.81, "F2": 0.04}, "list_of_orders_from_another_structure_or_filling": [{"order": "spins opposed in 2/3 of the Cu–Cu pairs at 5.46 Å", "energy_meV_per_magnetic_atom": -61}, {"order": "spins opposed in half of the Cu–Cu pairs at 5.46 Å", "energy_meV_per_magnetic_atom": -33}, {"order": "parallel spins", "energy_meV_per_magnetic_atom": 0}, {"order": "no moments", "energy_meV_per_magnetic_atom": 429}]}, "structure": {"cell": {"a": 5.374, "c": 8.073}, "sites": [["Cu", "2a", 0, 0, 0], ["Ti", "2b", 0, 0, 0.5], ["F", "4e", 0, 0, 0.2725], ["F", "8h", 0.2518, 0.2518, 0]], "relaxed_in": "r²SCAN", "starting_structure": "a calculated one from the Alexandria database"}, "ground_state": {"method": "r²SCAN", "program": "dft", "energy_above_hull_meV_per_atom": 13}, "notes_on_the_results": {"notes": ["By their coarse meshes of k-points, the list's energies can be several meV off.", "The crystal's relaxation began in space group Fm-3m with 8 atoms in the primitive cell, and didn't keep that symmetry.", "The crystal lies 13 meV per atom above another structure of this formula, one from the Materials Project in space group P-1.", "The magnetic order is undecided, since the lowest states are too close to rank with confidence. One of them has opposed spins and no net moment, and the values are for another.", "This is the lowest state found from 14 collinear starts. The list's distances and energies, per Cu, are from rougher runs with fewer k-points, on the structure to which parallel spins first relaxed. With the two compared states relaxed and with the full k-points, the best other state lies 0.3 meV per Cu higher. The list leaves out further states, from −26 up. In the list, the states at −33, 0 and +429 are metals.", "Parallel spins gain 206 meV per Cu on leaving the crystal's symmetry, under which the electrons share a degenerate level's orbitals equally. That comes from filling some of those orbitals rather than others, together with the distortion, and mostly from the filling if the atoms hardly move.", "The list is from before parallel spins gained 206 meV per Cu, so its differences hold much of that gain, and aren't couplings of the spins.", "Without a U, the gap in r²SCAN of a compound with moments on an open d shell can be several times too narrow."]}}